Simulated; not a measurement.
{"formula": "WS2", "space_group": "P6_3/mmc", "property": "a dopant's or impurity's charge states, levels and formation energy", "of": {"defect": "interstitial N"}, "series": ["Guests between the atoms in WS2 (P6_3/mmc)", "N between the atoms in different crystals"], "results": {"r²SCAN+rVV10": {"method": {"name": "r²SCAN+rVV10 supercell at one k-point, searched from several starting structures in PBEsol, corrected for its size, and set against HSE06's band edges, with the energies of the states that are stable or nearly so from a larger supercell of 114 atoms at four k-points", "program": "VASP 6.6.1 for the supercells and the alignment of the band edges, and our DFT code for the host's permittivities, gap in HSE06 and competing phases, with our own scripts for the search, the relaxations and the size correction", "known_error": "As it's run here, against 10 measured levels of interstitials (all in Si or Ge), this method was 0.08 eV off on average, or 7% of the gap (18% at worst), where guessing mid-gap is 27% off. Any that it didn't find in the gap (2) count as at its edge. That passed our mark. The tests of the method as it's run here weren't blind: the calculation, and our rules for which values count, were refined after results on those cases had been seen, though nothing was fitted to them. Formation energies were checked only for 8 interstitial 3d metals in Si, and were 0.43 eV (16%) from measured ones on average, and mostly too low.", "formation_energies": "They are VASP's, all raised by 0.10 eV, which is our DFT code's difference from it on single points at a charge of −1, each with its own elements. That is because VASP's PAW files here are lighter."}, "values": {"host_band_gap_in_HSE06_eV": 1.58, "stable_charges": [0, -1], "transition_levels": [{"charges": "0/-1", "above_valence_band_eV": 0.69, "below_conduction_band_eV": 0.89}], "formation_energy_with_fermi_level_at_valence_band_top_eV": {"+1": 3.8, "0": 3.65, "-1": 4.34}, "formation_energy_with_fermi_level_in_mid_gap_eV": 3.55, "growth_for_these_energies": {"favours_the_defect": "most", "chemical_potentials_from_elements_at_0_K_eV": {"N": -1.03}, "in_equilibrium_with": ["N₂ gas at 1000 K and 1 bar"]}, "unpaired_electrons": {"0": 1, "-1": 0}}, "bader_charges": {"method": "Bader's partition of r²SCAN+rVV10's density in our DFT code, on VASP's structures and spins, in units of e. They are usually much smaller than formal charges.", "by_the_cell's_charge": {"0": {"guest": -1.46, "nearest_neighbours": [{"element": "S", "count": 1, "mean_charge": 0.43, "in_the_perfect_crystal": -0.73}]}, "−1": {"guest": -1.43, "nearest_neighbours": [{"element": "S", "count": 1, "mean_charge": 0.12, "in_the_perfect_crystal": -0.73}]}}}, "second_code": {"method": "Our DFT code repeated the stable states in r²SCAN+rVV10 as single points on VASP's structures and spins, with its own PAW files and its own energies of the elements. It then searched each for a lower electronic state, with the spin free and the atoms held. The structures, the band edges, any change in a larger supercell and any hydrogen-like estimate are taken from the first calculation, so those aren't checked.", "levels_above_valence_band": {"(0/−1)": {"VASP_eV": 0.69, "dft_eV": 0.66, "difference_as_percent_of_the_gap": -2.1}}, "formation_energy_from_the_elements_in_mid_gap": {"VASP_eV": 2.42, "dft_eV": 2.52, "difference_as_percent": 4.3}, "search_by_charge": {"0": "It found no state more than 0.05 eV lower.", "−1": "It found no state more than 0.05 eV lower."}}, "g0w0": {"method": "Our DFT code ran G₀W₀ from r²SCAN, without spin–orbit coupling, on the host's own cell, with a k-mesh of 5×5×2, and on the defect's closed shells, with the supercell's 54 sites and one k-point. A closed shell's quasiparticle gives the level with the atoms held, and our own code corrects that for the cell's size, taking its charge as a point. It also adds the change that treating the layers as dielectric slabs makes to r²SCAN+rVV10's level in that cell. VASP's energy of the relaxation that follows is added where an electron leaves, and subtracted where one arrives. A level that takes several electrons at once is the mean of its steps. These levels weren't converged in the cell's size or checked against measurements, and a d or f level can depend strongly on the functional from which G₀W₀ starts.", "host's_gap_eV": 1.58, "levels": {"(0/−1)": {"r²SCAN+rVV10's_level_as_percent_of_HSE06's_gap": 44, "G₀W₀'s_level_above_its_valence_band_eV": 0.78, "as_percent_of_its_gap": 49, "steps": [{"from_charge": -1, "to_charge": 0, "G₀W₀'s_level_with_the_atoms_held_eV": 0.75, "r²SCAN+rVV10's_relaxation_energy_eV": 0.08, "change_in_a_larger_supercell_eV": -0.05}]}}}}, "HSE06": {"method": {"name": "HSE06 supercell at one k-point, with the atoms relaxed from where r²SCAN+rVV10 left them after a search in PBEsol, and corrected for its size, with r²SCAN+rVV10's changes of energy in a larger supercell of 114 atoms at four k-points", "program": "Our DFT code, after the semilocal runs in VASP 6.6.1, with our own scripts for the search, the relaxations and the size correction", "known_error": "As it's run here, against 9 measured levels of interstitials (all in Si or Ge), this method was 0.13 eV off on average, or 12% of the gap (28% at worst), where guessing mid-gap is 26% off. Any that it didn't find in the gap (2) count as at its edge. That missed our pass mark, since it lacked over a fifth of the levels. It gave no value for 1 more. The tests of the method as it's run here weren't blind: the calculation, and our rules for which values count, were refined after results on those cases had been seen, though nothing was fitted to them."}, "values": {"host_band_gap_eV": 1.59, "stable_charges": [0, -1], "transition_levels": [{"charges": "0/-1", "above_valence_band_eV": 0.67, "below_conduction_band_eV": 0.92}]}}, "DD-RSH-CAM": {"method": {"name": "DD-RSH-CAM supercell at one k-point, with the atoms relaxed from where r²SCAN+rVV10 left them after a search in PBEsol, and corrected for its size, with r²SCAN+rVV10's changes of energy in a larger supercell of 114 atoms at four k-points", "program": "Our DFT code, after the semilocal runs in VASP 6.6.1, with our own scripts for the search, the relaxations and the size correction", "known_error": "As it's run here, against 9 measured levels of interstitials (all in Si or Ge), this method was 0.23 eV off on average, or 20% of the gap (54% at worst), and mostly too high, where guessing mid-gap is 26% off. Any that it didn't find in the gap (2) count as at its edge. That missed our pass mark, since it lacked over a fifth of the levels. It gave no value for 1 more. The tests of the method as it's run here weren't blind: the calculation, and our rules for which values count, were refined after results on those cases had been seen, though nothing was fitted to them."}, "values": {"host_band_gap_eV": 1.62, "stable_charges": [0, -1], "transition_levels": [{"charges": "0/-1", "above_valence_band_eV": 0.71, "below_conduction_band_eV": 0.91}]}}}, "formation_energy_from_the_elements_in_mid_gap": {"about": "The guest comes from its element at 0 K, and any atom that it replaces returns to its own, so no compound limits their chemical potentials. The Fermi level is in the middle of HSE06's gap, and each method has its own lowest charge there. The elements have r²SCAN's structures and magnetic orders in each method, but for weak moments and moves worth under 0.05 eV, and any change that r²SCAN found in a larger supercell is added in each. Unless it's noted otherwise, the r²SCAN and rev-vdW-DF2 values are VASP's, shifted by our DFT code's difference from it on single points in r²SCAN. The HSE06 value comes from the same code and supercells as its levels, with no dispersion forces. The rev-vdW-DF2 value comes from single points in VASP on r²SCAN's structures and spins, at each charge within 0.5 eV of the lowest in r²SCAN. HSE06's and rev-vdW-DF2's formation energies haven't been checked against measurements.", "r²SCAN+rVV10": {"program": "VASP, shifted towards our DFT code", "charge": -1, "energy_eV": 2.52}, "HSE06": {"program": "our DFT code", "charge": -1, "energy_eV": 3.01, "by_charge_with_fermi_level_at_valence_band_top_eV": {"0": 3.13, "−1": 3.8}}, "rev-vdW-DF2": {"program": "VASP, shifted towards our DFT code", "charge": -1, "energy_eV": 2.29}, "agreement": {"on_the_sign": "they agree", "spread_eV": 0.72, "spread_as_percent_of_the_mean_size": 28}}, "explaining_quantities": {"about": "These are for the first supercell, and the charges that came out stable, except those whose energy is only an estimate. Each functional relaxes from the last one's structure, and stops once it's predicted to gain under 8 meV more (16 in r²SCAN, after its first step), so distances may be a few hundredths of an Å off its own minimum, or still the last one's. One k-point can split bonds that should be equal, by as much as 6% for a soft centre in a narrow gap, and so a splitting of that size doesn't show a real distortion. A guest's move off its site may be false too. Orbitals are Kohn–Sham ones at the supercell's one k-point, which misses the band edges, and count from that functional's own valence-band top with no correction for the cell's charge, so they aren't transition levels. The nearest atoms needn't all be bonded.", "host_band_edges_on_r²SCAN+rVV10's_structure_with_the_mean_potentials_aligned": {"r²SCAN+rVV10": {"valence_band_top_eV": 0.0, "conduction_band_bottom_eV": 1.15}, "HSE06": {"valence_band_top_eV": -0.25, "conduction_band_bottom_eV": 1.33}}, "host_static_permittivity_in_r²SCAN_principal_values": [5.4, 13.3, 13.3], "r²SCAN+rVV10": {"moments_and_shares": "within VASP's atomic spheres", "by_charge": {"0": {"nearest_atoms_Å": {"S": [1.67], "W": [2.1, 2.1, 2.13]}, "largest_move_of_a_host_atom_Å": 1.02, "the_cell's_moment_μB": 1, "moment_on_the_guest_μB": 0.04, "highest_filled_orbital": {"eV": -0.26, "percent_on_the_guest": 3}, "lowest_empty_orbital": {"eV": 0.51, "percent_on_the_guest": 3}}, "-1": {"nearest_atoms_Å": {"S": [1.68], "W": [2.1, 2.1, 2.1]}, "largest_move_of_a_host_atom_Å": 0.98, "the_cell's_moment_μB": 0, "highest_filled_orbital": {"eV": 0.35, "percent_on_the_guest": 3}, "lowest_empty_orbital": {"eV": 1.58, "percent_on_the_guest": 0}}}}, "HSE06": {"moments_and_shares": "Hirshfeld's and Voronoi's, in our DFT code", "by_charge": {"0": {"nearest_atoms_Å": {"S": [1.66], "W": [2.09, 2.09, 2.12]}, "largest_move_of_a_host_atom_Å": 1.01, "the_cell's_moment_μB": 1, "moment_on_the_guest_μB": 0.07, "highest_filled_orbital": {"eV": -0.38, "percent_on_the_guest": 1}, "lowest_empty_orbital": {"eV": 0.94, "percent_on_the_guest": 6}}, "-1": {"nearest_atoms_Å": {"S": [1.67], "W": [2.09, 2.1, 2.1]}, "largest_move_of_a_host_atom_Å": 0.97, "the_cell's_moment_μB": 0, "highest_filled_orbital": {"eV": 0.3, "percent_on_the_guest": 6}, "lowest_empty_orbital": {"eV": 2.05, "percent_on_the_guest": 0}}}}, "DD-RSH-CAM": {"moments_and_shares": "Hirshfeld's and Voronoi's, in our DFT code", "by_charge": {"0": {"nearest_atoms_Å": {"S": [1.65], "W": [2.09, 2.09, 2.12]}, "largest_move_of_a_host_atom_Å": 1.01, "the_cell's_moment_μB": 1, "moment_on_the_guest_μB": 0.07, "highest_filled_orbital": {"eV": -0.33, "percent_on_the_guest": 4}, "lowest_empty_orbital": {"eV": 0.97, "percent_on_the_guest": 6}}, "-1": {"nearest_atoms_Å": {"S": [1.67], "W": [2.09, 2.1, 2.1]}, "largest_move_of_a_host_atom_Å": 0.98, "the_cell's_moment_μB": 0, "highest_filled_orbital": {"eV": 0.33, "percent_on_the_guest": 6}, "lowest_empty_orbital": {"eV": 2.08, "percent_on_the_guest": 0}}}}}, "structure": {"host": {"relaxed_in": "r²SCAN+rVV10", "relaxed_by": "our DFT code", "cell": {"a": 3.17, "c": 12.494}, "sites": [["W", "2c", "1/3", "2/3", 0.25], ["S", "4f", "1/3", "2/3", 0.6249]], "starting_structure": "a measured one from the Crystallography Open Database"}, "defect_in_r²SCAN+rVV10": {"supercell_vectors_Å": [[9.511, 0.0, 0.0], [4.756, 8.237, 0.0], [0.0, 0.0, 12.494]], "the_16_nearest_atoms_from_the_guest_by_charge_Å": {"0": [["S", 0.0, 0.32, -1.64], ["W", 1.56, -0.87, 1.1], ["W", -1.56, -0.87, 1.09], ["W", 0.0, 1.83, 1.09], ["S", -0.01, 0.02, 2.7], ["S", 1.56, -2.68, -0.52], ["S", -1.57, -2.68, -0.52], ["S", 3.12, 0.02, -0.52], ["S", -3.13, 0.02, -0.51], ["S", 1.56, 2.75, -0.51], ["S", -1.57, 2.75, -0.51], ["W", 0.0, -3.62, 1.03], ["W", -3.16, 1.86, 1.03], ["W", 3.16, 1.86, 1.03], ["S", 1.59, -2.73, 2.6], ["S", -1.6, -2.73, 2.6]], "-1": [["S", 0.02, 0.02, -1.68], ["W", -1.56, -0.9, 1.09], ["W", 0.0, 1.79, 1.1], ["W", 1.55, -0.9, 1.1], ["S", -0.01, -0.01, 2.7], ["S", 1.54, 2.7, -0.53], ["S", 3.11, -0.02, -0.53], ["S", -1.55, 2.7, -0.53], ["S", 1.56, -2.69, -0.53], ["S", -3.12, -0.02, -0.53], ["S", -1.57, -2.7, -0.53], ["W", -3.16, 1.82, 1.01], ["W", 0.0, -3.65, 1.01], ["W", 3.16, 1.82, 1.01], ["S", 1.6, 2.75, 2.59], ["S", -1.6, 2.75, 2.59]]}}}, "notes": {"on all the methods": ["Charges from +1 to −3 were calculated, in a supercell of 54 atoms whose images lie 9.5 Å apart. There, at one mean-value k-point, away from Γ, VASP relaxed 62 defect structures with PBEsol, and then, with r²SCAN+rVV10, the best at each charge that the defect held. A relaxation stops, often at its first step in the second functional, once it is predicted to gain under 4 meV more in the first or 8 meV in the second (16 after its first step), and that gain is counted. One that runs out of steps may have up to 50 meV left. The size correction (after Kumagai and Oba) uses a static permittivity of 5.4 to 13.3 by axis. That correction takes the crystal as uniform, and served for the search's comparisons of sites, structures and spins in PBEsol and r²SCAN+rVV10, and for relaxation energies. For the formation energies and levels it was then replaced, in each functional and supercell, by a like correction for a Gaussian charge in a stack of dielectric slabs, one for each layer, with 0.8 Å of vacuum between them and the same overall permittivities. That includes a dipole across the nearest gap between layers, whose size was matched to the far atoms' potentials. None of the tests against measurements used the slabs. Of the structures in PBEsol, 36 began from random places, at charges of +1, 0 and −1. Where PBEsol left other forms near the best there, the lowest few were relaxed in r²SCAN+rVV10 too. Last, one in PBEsol began from the best structure of a nearby charge. That stage found no clearly lower state that is counted.", "Each layer's mean position in its plane was held, since in a supercell one defect can make whole layers slide, as it couldn't in a large crystal.", "Only its likeliest places and some random ones were calculated, so a lower one may have been missed.", "A guest that takes a host atom's site, and leaves that atom between the others, can count as this defect too, but the search often misses such forms. The values aren't compared with those of the two as separate defects, which may cost less.", "Only the nearest neighbours are listed, so longer bonds may be left out.", "Every value leaves out spin–orbit coupling, which in r²SCAN+rVV10 narrows the host's gap by 0.05 eV (4%).", "The host was relaxed with its symmetry kept. On a coarser k-mesh that both codes took, VASP's gap with the supercell's PAW files differs from our DFT code's in HSE06 by +0.033 eV (+2.1%), and in DD-RSH-CAM by +0.042 eV (+2.6%). The conduction-band bottom is set by our DFT code's gap, so depths below it from VASP's cells would change by as much against VASP's own.", "DD-RSH-CAM's share of exact exchange comes from the electronic permittivity in r²SCAN, and wasn't made self-consistent. Fitted to the screening in the random-phase approximation on r²SCAN's bands, its inverse range is 1.40 Å⁻¹.", "The search can still miss a lower structure. In 91 settled defects of a random sample, twelve further random starting structures at each charge that they held lowered the least energy at some Fermi level by over 0.1 eV in 11, in r²SCAN's first supercell. The median of those falls was 0.4 eV (17% of the gap), and the largest 1.9 eV. Counting unstable charges too, 27 of 424 states fell by over 0.1 eV. This record's values include no such further random structures.", "To scale any error here, 0.1 eV is 6.3% of this crystal's gap in HSE06. The tests and other runs of ours that the methods' notes cite mostly used earlier builds of the programs."], "on r²SCAN+rVV10": ["Aligned by the mean electrostatic potential, HSE06's valence-band top lies 0.25 eV below r²SCAN+rVV10's, and its conduction-band bottom 0.19 eV above r²SCAN+rVV10's, whose gap is 1.15 eV with the supercell's settings. Unless it is said below, a deep level stays put while those edges move, so its depth changes by that edge's shift.", "With r²SCAN+rVV10, VASP also relaxed the states that are stable or nearly so in a larger supercell, of 114 atoms whose images lie 13.8 Å apart, and corrected them likewise. That changed their energies by −0.04 eV at +1, −0.06 eV at 0 and −0.11 eV at −1. In that cell they and the perfect crystal were last relaxed with four k-points in place of one, which by itself changed their energies by up to 0.01 eV. The results include those changes, while the structures and the relaxation that follows a capture are the first cell's. Any other charge takes the change of the nearest one that was repeated. Counting from the valence-band top, the first cell alone gave (0/−1) at 0.74 eV. A still larger cell might move the formation energy by up to as much again, either way.", "No positive state was found to be stable in the gap (though the crossing (+1/0) lies only 0.15 eV inside the valence band).", "At a charge of −1, it has 1 S at 1.68 Å, and one S atom has moved 1.0 Å away from it. At a charge of 0, with one unpaired electron and 54% of the atoms' spin on one S, it has 1 S at 1.67 Å, and one S atom has moved 1.0 Å away from it.", "From its element at 0 K, whatever else that would form, it costs 1.03 eV less.", "At a charge of 0 the defect can capture an electron from the conduction-band bottom, which frees 0.89 eV. The atoms then move, by 2.2 amu^½ Å in mass-weighted distance, and give 0.13 eV to phonons, so the emission peaks at 0.76 eV. By the forces that set off that motion, the phonons' mean energy is 32 meV, and so the Huang–Rhys factor is 4.1. That makes the band 0.15 eV wide at half its height in the cold, and 0.21 eV at 300 K. The two states' parabolas cross 1.1 eV up, which is the classical barrier to capture without light. Any error in HSE06's gap passes into these energies. Stiff modes rule the phonons' mean energy, so the Huang–Rhys factor is a lower bound. In our tests of an earlier version of this method in GaN, emission peaks were 0.15 to 0.9 eV too low, or 4 to 26% of its gap.", "With the Fermi level at the valence-band top, the formation energy is 11.14 eV at a charge of −3. By these runs that charge is never stable, and in a larger cell the defect may not keep it.", "N₂ is taken as no richer than at 1000 K and 1 bar, and all else is at 0 K.", "The chemical potentials rest on energies at 0 K in r²SCAN+rVV10, by our DFT code, of the elements, the host and any competing phases, each relaxed within its symmetry and searched for lower magnetic states in small cells. Those phases were picked from lists of known and predicted crystals by earlier calculations and learned potentials' estimates, so one may have been missed. Unmeasured cells that seem to be only the host with a little of the guest weren't counted."], "on HSE06": ["Our DFT code then relaxed the perfect cell and five of the defect's structures in HSE06, on the same lattice but without dispersion forces. The perfect cell's atoms moved by up to 0.01 Å, which gained 0.04 eV, and the defect's structures were given the same moves beforehand. The valence-band top and the gap of 1.59 eV are HSE06's by our DFT code for the crystal's own cell, whose atoms were relaxed likewise, but on a k-mesh and with its symmetry kept. That widened the gap by 0.01 eV.", "At each structure's end our DFT code searched for a lower electronic state, with the net spin free. The atoms were held in that search, so it can miss a state that is lower only once they have moved. For the states that count it found none more than 0.03 eV lower.", "With r²SCAN+rVV10, VASP also relaxed the states that are stable or nearly so in a larger supercell, of 114 atoms whose images lie 13.8 Å apart, and corrected them likewise. That changed their energies by −0.04 eV at +1, −0.06 eV at 0 and −0.11 eV at −1. In that cell they and the perfect crystal were last relaxed with four k-points in place of one, which by itself changed their energies by up to 0.01 eV. HSE06 wasn't run in that cell, and its energies at those charges are given the same changes. Any other charge takes the change of the nearest one that was repeated.", "As the Fermi level rises through the gap, the defect's charge goes from 0 to −1. (0/−1) lies 0.67 eV above the valence-band top and 0.92 eV below the conduction-band bottom. No positive state was found to be stable in the gap (though the crossing (+1/0) lies only 0.17 eV inside the valence band).", "Counting from the valence-band top, the study from r²SCAN+rVV10's energies, in HSE06's gap of 1.58 eV on r²SCAN's structure, has (0/−1) at 0.69 eV.", "At a charge of −1, it has 1 S at 1.67 Å, and one S atom has moved 1.0 Å away from it. At a charge of 0, with one unpaired electron and 59% of the atoms' spin on one S, it has 1 S at 1.66 Å, and one S atom has moved 1.0 Å away from it.", "The defect's own relaxation in HSE06 gained 0.01 eV at +1, 0.01 eV at 0, 0.01 eV at −1 and 0.04 eV at −3.", "At a charge of 0 the defect can capture an electron from the conduction-band bottom, which frees 0.92 eV. The atoms then move, by 2.1 amu^½ Å in mass-weighted distance, and give 0.14 eV to phonons, so the emission peaks at 0.78 eV. By the forces that set off that motion, the phonons' mean energy is 46 meV, and so the Huang–Rhys factor is 3.0. That makes the band 0.19 eV wide at half its height in the cold, and 0.22 eV at 300 K. The two states' parabolas cross 1.1 eV up, which is the classical barrier to capture without light. Any error in HSE06's gap passes into these energies. Stiff modes rule the phonons' mean energy, so the Huang–Rhys factor is a lower bound. This hybrid's light, as it's calculated here, wasn't checked against measurement.", "The search can miss holes that are trapped on separate anions, and the hybrid was given a further start for them only where its notes say so, on one choice of atoms. So a state with several holes may lie lower than any here, by some tenths of an eV or more, which would move or add levels on the valence band's side."], "on DD-RSH-CAM": ["Our DFT code then relaxed the perfect cell and five of the defect's structures in DD-RSH-CAM, on the same lattice but without dispersion forces. The perfect cell's atoms moved by up to 0.01 Å, which gained 0.03 eV, and the defect's structures were given the same moves beforehand. The valence-band top and the gap of 1.62 eV are DD-RSH-CAM's by our DFT code for the crystal's own cell, whose atoms were relaxed likewise, but on a k-mesh and with its symmetry kept. That widened the gap by 0.01 eV. DD-RSH-CAM's share of exact exchange falls from 100% at short range to 9% at long range, which is the inverse of the crystal's electronic permittivity, and is half way between at 0.3 Å. Where a band edge is made of d levels whose shell isn't full, DD-RSH-CAM's gap can be far too wide: by 1 to 3 eV in the monoxides from MnO to NiO (Liu et al., 2020, J. Phys.: Condens. Matter 32, 015502). In our tests it is 0.7 eV too wide in TiO₂, whose shell is empty, and in LiCoO₂, whose cobalt has no moment, it is 6.5 eV where HSE06 gives 4.2.", "At each structure's end our DFT code searched for a lower electronic state, with the net spin free. The atoms were held in that search, so it can miss a state that is lower only once they have moved. For the states that count it found none more than 0.03 eV lower.", "With r²SCAN+rVV10, VASP also relaxed the states that are stable or nearly so in a larger supercell, of 114 atoms whose images lie 13.8 Å apart, and corrected them likewise. That changed their energies by −0.04 eV at +1, −0.06 eV at 0 and −0.11 eV at −1. In that cell they and the perfect crystal were last relaxed with four k-points in place of one, which by itself changed their energies by up to 0.01 eV. DD-RSH-CAM wasn't run in that cell, and its energies at those charges are given the same changes. Any other charge takes the change of the nearest one that was repeated.", "As the Fermi level rises through the gap, the defect's charge goes from 0 to −1. (0/−1) lies 0.71 eV above the valence-band top and 0.91 eV below the conduction-band bottom. No positive state was found to be stable in the gap (though the crossing (+1/0) lies only 0.11 eV inside the valence band).", "Counting from the valence-band top, the study from r²SCAN+rVV10's energies, in HSE06's gap of 1.6 eV, has (0/−1) at 0.69 eV. That puts (0/−1) 0.89 eV below HSE06's conduction-band bottom.", "At a charge of −1, it has 1 S at 1.67 Å, and one S atom has moved 1.0 Å away from it. At a charge of 0, with one unpaired electron and 58% of the atoms' spin on one S, it has 1 S at 1.65 Å, and one S atom has moved 1.0 Å away from it.", "The defect's own relaxation in DD-RSH-CAM gained 0.02 eV at +1, 0.01 eV at 0, 0.01 eV at −1 and 0.04 eV at −3.", "At a charge of 0 the defect can capture an electron from the conduction-band bottom, which frees 0.91 eV. The atoms then move, by 2.1 amu^½ Å in mass-weighted distance, and give 0.14 eV to phonons, so the emission peaks at 0.77 eV. By the forces that set off that motion, the phonons' mean energy is 43 meV, and so the Huang–Rhys factor is 3.2. That makes the band 0.18 eV wide at half its height in the cold, and 0.22 eV at 300 K. The two states' parabolas cross 1.1 eV up, which is the classical barrier to capture without light. Any error in DD-RSH-CAM's gap passes into these energies. Stiff modes rule the phonons' mean energy, so the Huang–Rhys factor is a lower bound. This hybrid's light, as it's calculated here, wasn't checked against measurement.", "The search can miss holes that are trapped on separate anions, and the hybrid was given a further start for them only where its notes say so, on one choice of atoms. So a state with several holes may lie lower than any here, by some tenths of an eV or more, which would move or add levels on the valence band's side."]}, "run_times": ["HSE06 single point, with a search for lower states, in our DFT code, 2 runs (54 to 55 atoms): 14 to 21 s each on one H200.", "HSE06 relaxation, with a search for lower states, in our DFT code, 6 runs (54 to 55 atoms): 13 to 28 s each on one H200.", "HSE06 band edges of the host in our DFT code, 2 runs (6 atoms): 16 s each on 16 vCPUs (Intel Xeon).", "HSE06 relaxation of the host's own cell in our DFT code (6 atoms): 15 s on 8 vCPUs (AMD EPYC).", "DD-RSH-CAM single point, with a search for lower states, in our DFT code, 2 runs (54 to 55 atoms): 11 to 37 s each on one H200.", "DD-RSH-CAM relaxation, with a search for lower states, in our DFT code, 6 runs (54 to 55 atoms): 24 to 54 s each on one H200.", "DD-RSH-CAM band edges of the host in our DFT code, 2 runs (6 atoms): 20 to 51 s each on 16 vCPUs (Intel Xeon).", "DD-RSH-CAM relaxation of the host's own cell in our DFT code (6 atoms): 13 s on 8 vCPUs (AMD EPYC).", "HSE06 single point of a reference in our DFT code (2 atoms): 8 s on 8 vCPUs (AMD EPYC).", "r²SCAN+rVV10 single point, with a search for lower states, in our DFT code, 3 runs (54 to 55 atoms): 37 to 72 s each on 8 vCPUs (AMD EPYC, Intel Xeon).", "r²SCAN+rVV10 single point of a reference in our DFT code (2 atoms): 3 s on 8 vCPUs (AMD EPYC).", "G₀W₀ of the host in our DFT code (6 atoms): 14 s on 16 vCPUs (Intel Xeon).", "G₀W₀ of a doped supercell in our DFT code (55 atoms): 47 s on 16 vCPUs (AMD EPYC)."]}